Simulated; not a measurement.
{"material": "amorphous Mg₂Pr₂O₅ on GaN", "family": "amorphous insulators on GaN and silicon carbide", "design": {"channel": "GaN", "host": "Pr", "guest": "Mg", "share": 0.5, "nitrogen": 0}, "what": "one periodic stack of amorphous Mg₂Pr₂O₅ and GaN(0001), with two interfaces", "formula": "Ga120Mg24Pr24H18N120O69", "method": "Quenched from the melt with the learned potential PET-MAD, and partly relaxed in r²SCAN (our DFT code) with the channel's inner planes held. The barriers use this stack's line-up, HSE06 edges for the channel, and dielectric-dependent PBE0 edges for the vibrating glass. The channel is two mirrored halves, whose backs are capped with hydrogen and face each other across a gap.", "check_against_measurements": {"summary": "Barriers for holes were compared with 18 photoemission values from three groups, mostly of simple oxides on GaN. A change of insulator within one group's values was 0.63 eV off, against 1.03 eV for predicting no change, but among the metal oxides alone it was hardly better than predicting no change. Barriers for electrons failed the same check (1.6 eV off, no better than no change), and oxynitrides, the interface's own dipole and the other properties are unchecked.", "properties": {"barrier for holes": {"bar": "missed, with an error in a change of 0.63 eV, where 0.5 was allowed and predicting no change gives 1.03", "least_change_taken_as_resolved": "0.65 eV"}}, "failed": {"barrier for electrons": "an error in a change of 1.63 eV, against a bar of 0.50 and 1.60 for predicting no change"}}, "known_limit": "Against 12 measured cases on GaN and SiC, ten of this method's conduction edges were within about 0.8 eV, as often high as low. MgO's was about 3 eV too low, and that of an oxide of Al and Ti 1.5 eV too high. So a change in the barrier for electrons between insulators was no better than predicting none. Where our DFT code holds a lanthanide's 4f shell in the core, it uses pslibrary's PAW files with an added f projector. That projector was set by agreement with VASP, so a repeat in VASP isn't wholly independent.", "caveats": ["The learned potential treated Pr as La. DFT has Pr with its 4f shell in the core, so the edges leave out any 4f levels.", "By our own rule, a cell is partly crystallised if its cations' strongest Bragg peak is over half a perfect crystal's. Glassy ones have 0.15 to 0.4 of it, and some lie between.", "The hybrid's gaps of these glasses can miss those of real films by about 2 eV either way. Silica's is 9.9 eV against a measured 8.9 (Afanas'ev and Stesmans, 2000), and MgO's barriers on GaN are 2.3 eV for holes and 0.1 for electrons, against a measured 1.2 and 2.8 (Supardan and colleagues, 2019)."], "against_photoemission": "This very pair wasn't compared. In the check's MgO on GaN, the insulator's conduction edge over the channel's valence edge is 2.91 eV below one group's measured value, and the barrier for holes is 1.12 eV above one group's measured value. This design may miss by another amount.", "quench_ps": 13.8, "partly_crystallised": false, "strongest_bragg_peak_of_the_cations": 0.274, "barriers_ev": {"electrons": 1.209, "holes": 0.798}, "r2scan_gap_at_one_k_point_ev": 2.384, "largest_force_left_ev_angstrom": 0.127, "structure_from_learned_potential": {"lattice_angstrom": [[9.567, 5.524, 0.0], [-9.567, 5.524, 0.0], [0.0, 0.0, 47.372]], "sites_fractional": [["Ga", 0.0046, 0.5004, 0.5939], ["Ga", 0.1651, 0.8328, 0.5926], ["Ga", 0.0006, 0.9999, 0.593], ["Ga", 0.1645, 0.3307, 0.594], ["Ga", 0.3435, 0.6671, 0.5923], ["Ga", 0.3332, 0.1664, 0.5906], ["Ga", 0.4961, 0.4963, 0.5847], ["Ga", 0.6659, 0.8377, 0.5849], ["Ga", 0.4963, 0.004, 0.5907], ["Ga", 0.6651, 0.3392, 0.5936], ["Ga", 0.835, 0.6678, 0.5959], ["Ga", 0.8367, 0.1728, 0.593], ["N", 0.173, 0.6674, 0.5802], ["N", 0.3283, 0.9983, 0.5772], ["N", 0.1647, 0.1661, 0.5785], ["N", 0.3299, 0.4958, 0.5779], ["N", 0.5008, 0.8378, 0.5773], ["N", 0.4995, 0.333, 0.577], ["N", 0.6657, 0.6671, 0.5802], ["N", 0.8345, 0.0026, 0.5789], ["N", 0.6683, 0.1727, 0.5794], ["N", 0.8374, 0.5043, 0.5802], ["N", 0.9965, 0.8314, 0.5793], ["N", 0.0025, 0.3354, 0.5787], ["Ga", 0.1667, 0.6666, 0.5382], ["Ga", 0.3319, 0.9992, 0.5368], ["Ga", 0.1664, 0.167, 0.5376], ["Ga", 0.3302, 0.4988, 0.5365], ["Ga", 0.4981, 0.8339, 0.5361], ["Ga", 0.5002, 0.331, 0.536], ["Ga", 0.6689, 0.6667, 0.5363], ["Ga", 0.8362, 0.0031, 0.5368], ["Ga", 0.6675, 0.1681, 0.538], ["Ga", 0.8345, 0.5006, 0.5386], ["Ga", 1.0, 0.8332, 0.5381], ["Ga", 0.0006, 0.3342, 0.5378], ["N", 0.0, 0.5, 0.5239], ["N", 0.1667, 0.8333, 0.5239], ["N", 0.0, 0.0, 0.5239], ["N", 0.1667, 0.3333, 0.5239], ["N", 0.3333, 0.6667, 0.5239], ["N", 0.3333, 0.1667, 0.5239], ["N", 0.5, 0.5, 0.5239], ["N", 0.6667, 0.8333, 0.5239], ["N", 0.5, 0.0, 0.5239], ["N", 0.6667, 0.3333, 0.5239], ["N", 0.8333, 0.6667, 0.5239], ["N", 0.8333, 0.1667, 0.5239], ["Ga", 0.0, 0.5, 0.4826], ["Ga", 0.1667, 0.8333, 0.4826], ["Ga", 0.0, 0.0, 0.4826], ["Ga", 0.1667, 0.3333, 0.4826], ["Ga", 0.3333, 0.6667, 0.4826], ["Ga", 0.3333, 0.1667, 0.4826], ["Ga", 0.5, 0.5, 0.4826], ["Ga", 0.6667, 0.8333, 0.4826], ["Ga", 0.5, 0.0, 0.4826], ["Ga", 0.6667, 0.3333, 0.4826], ["Ga", 0.8333, 0.6667, 0.4826], ["Ga", 0.8333, 0.1667, 0.4826], ["N", 0.1667, 0.6667, 0.4691], ["N", 0.3333, 1.0, 0.4691], ["N", 0.1667, 0.1667, 0.4691], ["N", 0.3333, 0.5, 0.4691], ["N", 0.5, 0.8333, 0.4691], ["N", 0.5, 0.3333, 0.4691], ["N", 0.6667, 0.6667, 0.4691], ["N", 0.8333, 1.0, 0.4691], ["N", 0.6667, 0.1667, 0.4691], ["N", 0.8333, 0.5, 0.4691], ["N", 0.0, 0.8333, 0.4691], ["N", 1.0, 0.3333, 0.4691], ["Ga", 0.1667, 0.6667, 0.4278], ["Ga", 0.3333, 1.0, 0.4278], ["Ga", 0.1667, 0.1667, 0.4278], ["Ga", 0.3333, 0.5, 0.4278], ["Ga", 0.5, 0.8333, 0.4278], ["Ga", 0.5, 0.3333, 0.4278], ["Ga", 0.6667, 0.6667, 0.4278], ["Ga", 0.8333, 1.0, 0.4278], ["Ga", 0.6667, 0.1667, 0.4278], ["Ga", 0.8333, 0.5, 0.4278], ["Ga", 0.0, 0.8333, 0.4278], ["Ga", 1.0, 0.3333, 0.4278], ["N", 0.0, 0.5, 0.4143], ["N", 0.1667, 0.8333, 0.4143], ["N", 0.0, 0.0, 0.4143], ["N", 0.1667, 0.3333, 0.4143], ["N", 0.3333, 0.6667, 0.4143], ["N", 0.3333, 0.1667, 0.4143], ["N", 0.5, 0.5, 0.4143], ["N", 0.6667, 0.8333, 0.4143], ["N", 0.5, 0.0, 0.4143], ["N", 0.6667, 0.3333, 0.4143], ["N", 0.8333, 0.6667, 0.4143], ["N", 0.8333, 0.1667, 0.4143], ["Ga", 0.0, 0.5, 0.373], ["Ga", 0.1667, 0.8333, 0.373], ["Ga", 0.0, 0.0, 0.373], ["Ga", 0.1667, 0.3333, 0.373], ["Ga", 0.3333, 0.6667, 0.373], ["Ga", 0.3333, 0.1667, 0.373], ["Ga", 0.5, 0.5, 0.373], ["Ga", 0.6667, 0.8333, 0.373], ["Ga", 0.5, 0.0, 0.373], ["Ga", 0.6667, 0.3333, 0.373], ["Ga", 0.8333, 0.6667, 0.373], ["Ga", 0.8333, 0.1667, 0.373], ["N", 0.1667, 0.6667, 0.3595], ["N", 0.3333, 1.0, 0.3595], ["N", 0.1667, 0.1667, 0.3595], ["N", 0.3333, 0.5, 0.3595], ["N", 0.5, 0.8333, 0.3595], ["N", 0.5, 0.3333, 0.3595], ["N", 0.6667, 0.6667, 0.3595], ["N", 0.8333, 1.0, 0.3595], ["N", 0.6667, 0.1667, 0.3595], ["N", 0.8333, 0.5, 0.3595], ["N", 0.0, 0.8333, 0.3595], ["N", 1.0, 0.3333, 0.3595], ["H", 0.3333, 1.0, 0.3379], ["H", 0.1667, 0.1667, 0.3379], ["H", 0.3333, 0.5, 0.3379], ["H", 0.5, 0.8333, 0.3379], ["H", 0.6667, 0.6667, 0.3379], ["H", 0.6667, 0.1667, 0.3379], ["H", 0.8333, 0.5, 0.3379], ["H", 0.0, 0.8333, 0.3379], ["H", 1.0, 0.3333, 0.3379], ["Ga", 0.0035, 0.4947, 0.0077], ["Ga", 0.171, 0.8352, 0.9989], ["Ga", 0.0057, 0.01, 0.0006], ["Ga", 0.1675, 0.3441, 0.9987], ["Ga", 0.3417, 0.667, 0.9984], ["Ga", 0.335, 0.1669, 0.9998], ["Ga", 0.5007, 0.4985, 0.0014], ["Ga", 0.6732, 0.8313, 0.9994], ["Ga", 0.5033, 0.9957, 0.999], ["Ga", 0.6655, 0.3309, 0.0081], ["Ga", 0.8365, 0.6677, 0.0006], ["Ga", 0.8338, 0.1668, 0.9969], ["N", 0.1694, 0.666, 0.0124], ["N", 0.337, 0.9985, 0.0132], ["N", 0.1738, 0.1776, 0.0132], ["N", 0.3361, 0.5022, 0.0139], ["N", 0.5052, 0.8329, 0.0134], ["N", 0.5005, 0.3317, 0.0152], ["N", 0.6701, 0.6645, 0.0145], ["N", 0.8343, 0.0029, 0.013], ["N", 0.6673, 0.1642, 0.0131], ["N", 0.836, 0.4986, 0.0139], ["N", 0.0048, 0.837, 0.0128], ["N", 0.9949, 0.3259, 0.0153], ["Ga", 0.1698, 0.6692, 0.0551], ["Ga", 0.3343, 0.0001, 0.0544], ["Ga", 0.1678, 0.1687, 0.0544], ["Ga", 0.3331, 0.5002, 0.0547], ["Ga", 0.501, 0.833, 0.0544], ["Ga", 0.4977, 0.333, 0.0562], ["Ga", 0.6667, 0.667, 0.0551], ["Ga", 0.8331, 0.0001, 0.0542], ["Ga", 0.667, 0.1635, 0.0552], ["Ga", 0.8338, 0.5016, 0.0566], ["Ga", 0.0013, 0.8348, 0.0544], ["Ga", 0.9993, 0.3296, 0.056], ["N", 0.0, 0.5, 0.0683], ["N", 0.1667, 0.8333, 0.0683], ["N", 0.0, 0.0, 0.0683], ["N", 0.1667, 0.3333, 0.0683], ["N", 0.3333, 0.6667, 0.0683], ["N", 0.3333, 0.1667, 0.0683], ["N", 0.5, 0.5, 0.0683], ["N", 0.6667, 0.8333, 0.0683], ["N", 0.5, 0.0, 0.0683], ["N", 0.6667, 0.3333, 0.0683], ["N", 0.8333, 0.6667, 0.0683], ["N", 0.8333, 0.1667, 0.0683], ["Ga", 0.0, 0.5, 0.1096], ["Ga", 0.1667, 0.8333, 0.1096], ["Ga", 0.0, 0.0, 0.1096], ["Ga", 0.1667, 0.3333, 0.1096], ["Ga", 0.3333, 0.6667, 0.1096], ["Ga", 0.3333, 0.1667, 0.1096], ["Ga", 0.5, 0.5, 0.1096], ["Ga", 0.6667, 0.8333, 0.1096], ["Ga", 0.5, 0.0, 0.1096], ["Ga", 0.6667, 0.3333, 0.1096], ["Ga", 0.8333, 0.6667, 0.1096], ["Ga", 0.8333, 0.1667, 0.1096], ["N", 0.1667, 0.6667, 0.1232], ["N", 0.3333, 1.0, 0.1232], ["N", 0.1667, 0.1667, 0.1232], ["N", 0.3333, 0.5, 0.1232], ["N", 0.5, 0.8333, 0.1232], ["N", 0.5, 0.3333, 0.1232], ["N", 0.6667, 0.6667, 0.1232], ["N", 0.8333, 1.0, 0.1232], ["N", 0.6667, 0.1667, 0.1232], ["N", 0.8333, 0.5, 0.1232], ["N", 0.0, 0.8333, 0.1232], ["N", 1.0, 0.3333, 0.1232], ["Ga", 0.1667, 0.6667, 0.1645], ["Ga", 0.3333, 1.0, 0.1645], ["Ga", 0.1667, 0.1667, 0.1645], ["Ga", 0.3333, 0.5, 0.1645], ["Ga", 0.5, 0.8333, 0.1645], ["Ga", 0.5, 0.3333, 0.1645], ["Ga", 0.6667, 0.6667, 0.1645], ["Ga", 0.8333, 1.0, 0.1645], ["Ga", 0.6667, 0.1667, 0.1645], ["Ga", 0.8333, 0.5, 0.1645], ["Ga", 0.0, 0.8333, 0.1645], ["Ga", 1.0, 0.3333, 0.1645], ["N", 0.0, 0.5, 0.178], ["N", 0.1667, 0.8333, 0.178], ["N", 0.0, 0.0, 0.178], ["N", 0.1667, 0.3333, 0.178], ["N", 0.3333, 0.6667, 0.178], ["N", 0.3333, 0.1667, 0.178], ["N", 0.5, 0.5, 0.178], ["N", 0.6667, 0.8333, 0.178], ["N", 0.5, 0.0, 0.178], ["N", 0.6667, 0.3333, 0.178], ["N", 0.8333, 0.6667, 0.178], ["N", 0.8333, 0.1667, 0.178], ["Ga", 0.0, 0.5, 0.2193], ["Ga", 0.1667, 0.8333, 0.2193], ["Ga", 0.0, 0.0, 0.2193], ["Ga", 0.1667, 0.3333, 0.2193], ["Ga", 0.3333, 0.6667, 0.2193], ["Ga", 0.3333, 0.1667, 0.2193], ["Ga", 0.5, 0.5, 0.2193], ["Ga", 0.6667, 0.8333, 0.2193], ["Ga", 0.5, 0.0, 0.2193], ["Ga", 0.6667, 0.3333, 0.2193], ["Ga", 0.8333, 0.6667, 0.2193], ["Ga", 0.8333, 0.1667, 0.2193], ["N", 0.1667, 0.6667, 0.2328], ["N", 0.3333, 1.0, 0.2328], ["N", 0.1667, 0.1667, 0.2328], ["N", 0.3333, 0.5, 0.2328], ["N", 0.5, 0.8333, 0.2328], ["N", 0.5, 0.3333, 0.2328], ["N", 0.6667, 0.6667, 0.2328], ["N", 0.8333, 1.0, 0.2328], ["N", 0.6667, 0.1667, 0.2328], ["N", 0.8333, 0.5, 0.2328], ["N", 0.0, 0.8333, 0.2328], ["N", 1.0, 0.3333, 0.2328], ["H", 0.3333, 1.0, 0.2543], ["H", 0.1667, 0.1667, 0.2543], ["H", 0.3333, 0.5, 0.2543], ["H", 0.5, 0.8333, 0.2543], ["H", 0.6667, 0.6667, 0.2543], ["H", 0.6667, 0.1667, 0.2543], ["H", 0.8333, 0.5, 0.2543], ["H", 0.0, 0.8333, 0.2543], ["H", 1.0, 0.3333, 0.2543], ["O", 0.6961, 0.0287, 0.7187], ["O", 0.0794, 0.4224, 0.9025], ["Mg", 0.3184, 0.996, 0.6468], ["O", 0.9814, 0.9848, 0.9014], ["Pr", 0.0391, 0.2117, 0.9308], ["O", 0.6713, 0.2317, 0.6744], ["O", 0.4066, 0.5903, 0.7502], ["Mg", 0.0459, 0.8039, 0.7613], ["O", 0.8443, 0.1744, 0.6315], ["O", 0.1532, 0.2505, 0.7437], ["Pr", 0.1511, 0.5996, 0.9352], ["O", 0.3172, 0.3795, 0.802], ["O", 0.4712, 0.6634, 0.8525], ["O", 0.1617, 0.3194, 0.6323], ["Pr", 0.461, 0.3321, 0.9267], ["O", 0.6565, 0.9197, 0.6588], ["O", 0.2503, 0.8174, 0.8145], ["Pr", 0.5227, 0.5392, 0.8222], ["O", 0.4335, 0.0917, 0.9091], ["Mg", 0.064, 0.6412, 0.8127], ["Mg", 0.8613, 0.0222, 0.6576], ["O", 0.2093, 0.0263, 0.8502], ["O", 0.8238, 0.224, 0.8186], ["Pr", 0.2901, 0.4691, 0.8785], ["Mg", 0.6732, 0.0698, 0.7568], ["O", 0.2706, 0.3259, 0.9136], ["Mg", 0.4381, 0.9795, 0.8112], ["O", 0.8301, 0.1884, 0.9587], ["O", 0.3379, 0.1691, 0.6289], ["Mg", 0.1743, 0.1617, 0.646], ["O", 0.8481, 0.9059, 0.8483], ["O", 0.0228, 0.0388, 0.9627], ["O", 0.1506, 0.7258, 0.74], ["O", 0.8483, 0.4277, 0.711], ["Mg", 0.0372, 0.5805, 0.7125], ["O", 0.1328, 0.3989, 0.9643], ["O", 0.1831, 0.8366, 0.9595], ["Mg", 0.6544, 0.0927, 0.647], ["O", 0.1579, 0.8317, 0.6316], ["O", 0.8513, 0.1417, 0.8938], ["Pr", 0.2508, 0.6921, 0.6581], ["O", 0.8265, 0.6808, 0.6344], ["O", 0.6528, 0.5649, 0.91], ["O", 0.9459, 0.19, 0.6855], ["Mg", 0.6646, 0.6387, 0.9477], ["O", 0.5321, 0.9299, 0.7827], ["Mg", 0.4868, 0.8181, 0.8748], ["O", 0.8368, 0.6542, 0.9624], ["O", 0.4192, 0.3503, 0.858], ["Pr", 0.1939, 0.7983, 0.8682], ["O", 0.4475, 0.2289, 0.7216], ["Pr", 0.9348, 0.0461, 0.7249], ["Pr", 0.267, 0.9729, 0.7152], ["Mg", 0.0436, 0.0454, 0.8624], ["O", 0.1086, 0.2556, 0.8528], ["O", 0.5076, 0.479, 0.9637], ["O", 0.6448, 0.3772, 0.6301], ["Pr", 0.9321, 0.3227, 0.8622], ["Pr", 0.3471, 0.2348, 0.7676], ["O", 0.0165, 0.4941, 0.6331], ["Mg", 0.7939, 0.2282, 0.7033], ["O", 0.5148, 0.9885, 0.9597], ["O", 0.6972, 0.2547, 0.7567], ["O", 0.999, 0.0027, 0.6319], ["Mg", 0.1635, 0.955, 0.8078], ["O", 0.1002, 0.517, 0.7894], ["O", 0.4011, 0.6648, 0.6286], ["O", 0.4433, 0.6977, 0.6919], ["O", 0.3528, 0.684, 0.96], ["Mg", 0.5251, 0.8231, 0.9434], ["O", 0.482, 0.1803, 0.8104], ["Mg", 0.9979, 0.8419, 0.6534], ["Pr", 0.2931, 0.4567, 0.7091], ["Pr", 0.8342, 0.4869, 0.6605], ["O", 0.0313, 0.7103, 0.9038], ["O", 0.5047, 0.9715, 0.8499], ["O", 0.1288, 0.112, 0.8022], ["Pr", 0.7246, 0.9707, 0.814], ["O", 0.8475, 0.0731, 0.7708], ["Mg", 0.5472, 0.9046, 0.6928], ["O", 0.6825, 0.5623, 0.7065], ["Mg", 0.3553, 0.0019, 0.9458], ["O", 0.9026, 0.8164, 0.7405], ["Mg", 0.87, 0.7296, 0.7039], ["O", 0.3611, 0.1641, 0.9622], ["O", 0.6887, 0.7514, 0.7971], ["Mg", 0.0188, 0.3312, 0.6536], ["O", 0.2294, 0.9861, 0.7652], ["Pr", 0.8068, 0.5582, 0.8802], ["O", 0.0164, 0.7105, 0.6846], ["O", 0.3064, 0.7112, 0.8957], ["Mg", 0.2546, 0.2323, 0.8324], ["Mg", 0.663, 0.3815, 0.7306], ["O", 0.4208, 0.4443, 0.6729], ["O", 0.4789, 0.0058, 0.6283], ["Mg", 0.7958, 0.9428, 0.8886], ["Pr", 0.4792, 0.173, 0.8626], ["O", 0.379, 0.919, 0.6822], ["Pr", 0.995, 0.8509, 0.9371], ["O", 0.6157, 0.8948, 0.9063], ["O", 0.9936, 0.7659, 0.8007], ["Pr", 0.5895, 0.6793, 0.6603], ["O", 0.0168, 0.5782, 0.8512], ["O", 0.1306, 0.5031, 0.6881], ["O", 0.7154, 0.3157, 0.8831], ["O", 0.6738, 0.8081, 0.9612], ["Pr", 0.3035, 0.7032, 0.7712], ["Pr", 0.6456, 0.6624, 0.7504], ["Pr", 0.0633, 0.2776, 0.789], ["Pr", 0.4833, 0.2809, 0.671], ["O", 0.2226, 0.0674, 0.6766], ["O", 0.609, 0.4529, 0.7682], ["Pr", 0.676, 0.132, 0.921], ["Mg", 0.8387, 0.7571, 0.8204], ["O", 0.8742, 0.8803, 0.6827], ["Pr", 0.7152, 0.3484, 0.7979], ["O", 0.7394, 0.5571, 0.8333]]}, "structure_after_r2scan": {"lattice_angstrom": [[9.567, 5.524, 0.0], [-9.567, 5.524, 0.0], [0.0, 0.0, 47.372]], "sites_fractional": [["Ga", 0.0008, 0.5, 0.5942], ["Ga", 0.1646, 0.8327, 0.5929], ["Ga", 0.0021, 0.0022, 0.5935], ["Ga", 0.1627, 0.3315, 0.5937], ["Ga", 0.3397, 0.6659, 0.5925], ["Ga", 0.3324, 0.1668, 0.591], ["Ga", 0.4964, 0.4949, 0.5859], ["Ga", 0.6653, 0.8379, 0.5863], ["Ga", 0.4961, 0.0046, 0.591], ["Ga", 0.6616, 0.342, 0.5946], ["Ga", 0.8351, 0.6703, 0.5962], ["Ga", 0.8351, 0.1721, 0.5931], ["N", 0.1702, 0.6665, 0.58], ["N", 0.3279, 0.9986, 0.5775], ["N", 0.1651, 0.1676, 0.5784], ["N", 0.3305, 0.4962, 0.578], ["N", 0.4998, 0.8372, 0.5777], ["N", 0.4977, 0.3318, 0.5766], ["N", 0.665, 0.6674, 0.5801], ["N", 0.8341, 0.0024, 0.5789], ["N", 0.6675, 0.175, 0.5798], ["N", 0.8348, 0.5049, 0.5804], ["N", 0.9975, 0.8334, 0.5793], ["N", 0.0001, 0.3358, 0.5786], ["Ga", 0.1662, 0.6664, 0.5385], ["Ga", 0.3318, 0.9993, 0.5372], ["Ga", 0.1665, 0.1671, 0.5379], ["Ga", 0.3307, 0.4987, 0.5369], ["Ga", 0.4984, 0.834, 0.5366], ["Ga", 0.5, 0.3311, 0.5362], ["Ga", 0.6686, 0.6668, 0.5368], ["Ga", 0.8359, 0.0026, 0.5372], ["Ga", 0.6675, 0.1689, 0.5384], ["Ga", 0.834, 0.5006, 0.539], ["Ga", 0.0, 0.8335, 0.5384], ["Ga", 0.0003, 0.3343, 0.538], ["N", 0.0, 0.5, 0.5239], ["N", 0.1667, 0.8333, 0.5239], ["N", 0.0, 0.0, 0.5239], ["N", 0.1667, 0.3333, 0.5239], ["N", 0.3333, 0.6667, 0.5239], ["N", 0.3333, 0.1667, 0.5239], ["N", 0.5, 0.5, 0.5239], ["N", 0.6667, 0.8333, 0.5239], ["N", 0.5, 0.0, 0.5239], ["N", 0.6667, 0.3333, 0.5239], ["N", 0.8333, 0.6667, 0.5239], ["N", 0.8333, 0.1667, 0.5239], ["Ga", 0.0, 0.5, 0.4826], ["Ga", 0.1667, 0.8333, 0.4826], ["Ga", 0.0, 0.0, 0.4826], ["Ga", 0.1667, 0.3333, 0.4826], ["Ga", 0.3333, 0.6667, 0.4826], ["Ga", 0.3333, 0.1667, 0.4826], ["Ga", 0.5, 0.5, 0.4826], ["Ga", 0.6667, 0.8333, 0.4826], ["Ga", 0.5, 0.0, 0.4826], ["Ga", 0.6667, 0.3333, 0.4826], ["Ga", 0.8333, 0.6667, 0.4826], ["Ga", 0.8333, 0.1667, 0.4826], ["N", 0.1667, 0.6667, 0.4691], ["N", 0.3333, 1.0, 0.4691], ["N", 0.1667, 0.1667, 0.4691], ["N", 0.3333, 0.5, 0.4691], ["N", 0.5, 0.8333, 0.4691], ["N", 0.5, 0.3333, 0.4691], ["N", 0.6667, 0.6667, 0.4691], ["N", 0.8333, 1.0, 0.4691], ["N", 0.6667, 0.1667, 0.4691], ["N", 0.8333, 0.5, 0.4691], ["N", 0.0, 0.8333, 0.4691], ["N", 1.0, 0.3333, 0.4691], ["Ga", 0.1667, 0.6667, 0.4278], ["Ga", 0.3333, 1.0, 0.4278], ["Ga", 0.1667, 0.1667, 0.4278], ["Ga", 0.3333, 0.5, 0.4278], ["Ga", 0.5, 0.8333, 0.4278], ["Ga", 0.5, 0.3333, 0.4278], ["Ga", 0.6667, 0.6667, 0.4278], ["Ga", 0.8333, 1.0, 0.4278], ["Ga", 0.6667, 0.1667, 0.4278], ["Ga", 0.8333, 0.5, 0.4278], ["Ga", 0.0, 0.8333, 0.4278], ["Ga", 1.0, 0.3333, 0.4278], ["N", 0.0, 0.5, 0.4143], ["N", 0.1667, 0.8333, 0.4143], ["N", 0.0, 0.0, 0.4143], ["N", 0.1667, 0.3333, 0.4143], ["N", 0.3333, 0.6667, 0.4143], ["N", 0.3333, 0.1667, 0.4143], ["N", 0.5, 0.5, 0.4143], ["N", 0.6667, 0.8333, 0.4143], ["N", 0.5, 0.0, 0.4143], ["N", 0.6667, 0.3333, 0.4143], ["N", 0.8333, 0.6667, 0.4143], ["N", 0.8333, 0.1667, 0.4143], ["Ga", 0.0, 0.5, 0.373], ["Ga", 0.1667, 0.8333, 0.373], ["Ga", 0.0, 0.0, 0.373], ["Ga", 0.1667, 0.3333, 0.373], ["Ga", 0.3333, 0.6667, 0.373], ["Ga", 0.3333, 0.1667, 0.373], ["Ga", 0.5, 0.5, 0.373], ["Ga", 0.6667, 0.8333, 0.373], ["Ga", 0.5, 0.0, 0.373], ["Ga", 0.6667, 0.3333, 0.373], ["Ga", 0.8333, 0.6667, 0.373], ["Ga", 0.8333, 0.1667, 0.373], ["N", 0.1667, 0.6667, 0.3595], ["N", 0.3333, 1.0, 0.3595], ["N", 0.1667, 0.1667, 0.3595], ["N", 0.3333, 0.5, 0.3595], ["N", 0.5, 0.8333, 0.3595], ["N", 0.5, 0.3333, 0.3595], ["N", 0.6667, 0.6667, 0.3595], ["N", 0.8333, 1.0, 0.3595], ["N", 0.6667, 0.1667, 0.3595], ["N", 0.8333, 0.5, 0.3595], ["N", 0.0, 0.8333, 0.3595], ["N", 1.0, 0.3333, 0.3595], ["H", 0.3333, 1.0, 0.3379], ["H", 0.1667, 0.1667, 0.3379], ["H", 0.3333, 0.5, 0.3379], ["H", 0.5, 0.8333, 0.3379], ["H", 0.6667, 0.6667, 0.3379], ["H", 0.6667, 0.1667, 0.3379], ["H", 0.8333, 0.5, 0.3379], ["H", 0.0, 0.8333, 0.3379], ["H", 1.0, 0.3333, 0.3379], ["Ga", 0.0104, 0.4854, 0.0004], ["Ga", 0.1678, 0.8334, 0.999], ["Ga", 0.0046, 0.0123, 0.0], ["Ga", 0.1598, 0.3453, 0.0004], ["Ga", 0.3365, 0.6678, 0.9974], ["Ga", 0.3351, 0.1696, 0.0001], ["Ga", 0.4992, 0.4974, 0.0013], ["Ga", 0.6714, 0.8295, 0.9991], ["Ga", 0.5007, 0.996, 0.9991], ["Ga", 0.6671, 0.333, 0.0072], ["Ga", 0.8368, 0.6663, 0.9998], ["Ga", 0.8286, 0.164, 0.9972], ["N", 0.1668, 0.6652, 0.0124], ["N", 0.3342, 0.9986, 0.0131], ["N", 0.1728, 0.1795, 0.0131], ["N", 0.3334, 0.5024, 0.0132], ["N", 0.5035, 0.832, 0.013], ["N", 0.5014, 0.3326, 0.0154], ["N", 0.6697, 0.6633, 0.0142], ["N", 0.8316, 0.0007, 0.0128], ["N", 0.6641, 0.1637, 0.0133], ["N", 0.842, 0.4979, 0.012], ["N", 0.003, 0.8387, 0.0125], ["N", 0.9882, 0.3179, 0.0167], ["Ga", 0.1676, 0.6673, 0.054], ["Ga", 0.3336, 0.9995, 0.0542], ["Ga", 0.1674, 0.169, 0.0543], ["Ga", 0.3329, 0.5007, 0.0544], ["Ga", 0.5004, 0.8326, 0.054], ["Ga", 0.4984, 0.3331, 0.0561], ["Ga", 0.6671, 0.6671, 0.0548], ["Ga", 0.8328, 0.0004, 0.054], ["Ga", 0.6668, 0.1639, 0.055], ["Ga", 0.8366, 0.5018, 0.055], ["Ga", 0.0011, 0.8349, 0.0541], ["Ga", 0.9982, 0.3307, 0.0561], ["N", 0.0, 0.5, 0.0683], ["N", 0.1667, 0.8333, 0.0683], ["N", 0.0, 0.0, 0.0683], ["N", 0.1667, 0.3333, 0.0683], ["N", 0.3333, 0.6667, 0.0683], ["N", 0.3333, 0.1667, 0.0683], ["N", 0.5, 0.5, 0.0683], ["N", 0.6667, 0.8333, 0.0683], ["N", 0.5, 0.0, 0.0683], ["N", 0.6667, 0.3333, 0.0683], ["N", 0.8333, 0.6667, 0.0683], ["N", 0.8333, 0.1667, 0.0683], ["Ga", 0.0, 0.5, 0.1096], ["Ga", 0.1667, 0.8333, 0.1096], ["Ga", 0.0, 0.0, 0.1096], ["Ga", 0.1667, 0.3333, 0.1096], ["Ga", 0.3333, 0.6667, 0.1096], ["Ga", 0.3333, 0.1667, 0.1096], ["Ga", 0.5, 0.5, 0.1096], ["Ga", 0.6667, 0.8333, 0.1096], ["Ga", 0.5, 0.0, 0.1096], ["Ga", 0.6667, 0.3333, 0.1096], ["Ga", 0.8333, 0.6667, 0.1096], ["Ga", 0.8333, 0.1667, 0.1096], ["N", 0.1667, 0.6667, 0.1232], ["N", 0.3333, 1.0, 0.1232], ["N", 0.1667, 0.1667, 0.1232], ["N", 0.3333, 0.5, 0.1232], ["N", 0.5, 0.8333, 0.1232], ["N", 0.5, 0.3333, 0.1232], ["N", 0.6667, 0.6667, 0.1232], ["N", 0.8333, 1.0, 0.1232], ["N", 0.6667, 0.1667, 0.1232], ["N", 0.8333, 0.5, 0.1232], ["N", 0.0, 0.8333, 0.1232], ["N", 1.0, 0.3333, 0.1232], ["Ga", 0.1667, 0.6667, 0.1645], ["Ga", 0.3333, 1.0, 0.1645], ["Ga", 0.1667, 0.1667, 0.1645], ["Ga", 0.3333, 0.5, 0.1645], ["Ga", 0.5, 0.8333, 0.1645], ["Ga", 0.5, 0.3333, 0.1645], ["Ga", 0.6667, 0.6667, 0.1645], ["Ga", 0.8333, 1.0, 0.1645], ["Ga", 0.6667, 0.1667, 0.1645], ["Ga", 0.8333, 0.5, 0.1645], ["Ga", 0.0, 0.8333, 0.1645], ["Ga", 1.0, 0.3333, 0.1645], ["N", 0.0, 0.5, 0.178], ["N", 0.1667, 0.8333, 0.178], ["N", 0.0, 0.0, 0.178], ["N", 0.1667, 0.3333, 0.178], ["N", 0.3333, 0.6667, 0.178], ["N", 0.3333, 0.1667, 0.178], ["N", 0.5, 0.5, 0.178], ["N", 0.6667, 0.8333, 0.178], ["N", 0.5, 0.0, 0.178], ["N", 0.6667, 0.3333, 0.178], ["N", 0.8333, 0.6667, 0.178], ["N", 0.8333, 0.1667, 0.178], ["Ga", 0.0, 0.5, 0.2193], ["Ga", 0.1667, 0.8333, 0.2193], ["Ga", 0.0, 0.0, 0.2193], ["Ga", 0.1667, 0.3333, 0.2193], ["Ga", 0.3333, 0.6667, 0.2193], ["Ga", 0.3333, 0.1667, 0.2193], ["Ga", 0.5, 0.5, 0.2193], ["Ga", 0.6667, 0.8333, 0.2193], ["Ga", 0.5, 0.0, 0.2193], ["Ga", 0.6667, 0.3333, 0.2193], ["Ga", 0.8333, 0.6667, 0.2193], ["Ga", 0.8333, 0.1667, 0.2193], ["N", 0.1667, 0.6667, 0.2328], ["N", 0.3333, 1.0, 0.2328], ["N", 0.1667, 0.1667, 0.2328], ["N", 0.3333, 0.5, 0.2328], ["N", 0.5, 0.8333, 0.2328], ["N", 0.5, 0.3333, 0.2328], ["N", 0.6667, 0.6667, 0.2328], ["N", 0.8333, 1.0, 0.2328], ["N", 0.6667, 0.1667, 0.2328], ["N", 0.8333, 0.5, 0.2328], ["N", 0.0, 0.8333, 0.2328], ["N", 1.0, 0.3333, 0.2328], ["H", 0.3333, 1.0, 0.2543], ["H", 0.1667, 0.1667, 0.2543], ["H", 0.3333, 0.5, 0.2543], ["H", 0.5, 0.8333, 0.2543], ["H", 0.6667, 0.6667, 0.2543], ["H", 0.6667, 0.1667, 0.2543], ["H", 0.8333, 0.5, 0.2543], ["H", 0.0, 0.8333, 0.2543], ["H", 1.0, 0.3333, 0.2543], ["O", 0.6881, 0.023, 0.7181], ["O", 0.0521, 0.4207, 0.9032], ["Mg", 0.3215, 0.9964, 0.647], ["O", 0.9662, 0.9912, 0.9021], ["Pr", 0.0132, 0.2104, 0.9297], ["O", 0.6749, 0.2361, 0.6723], ["O", 0.3901, 0.5803, 0.7495], ["Mg", 0.0225, 0.7973, 0.7601], ["O", 0.8396, 0.1658, 0.6313], ["O", 0.1357, 0.2465, 0.7441], ["Pr", 0.1414, 0.6137, 0.9336], ["O", 0.301, 0.3731, 0.8026], ["O", 0.4474, 0.6556, 0.8533], ["O", 0.1517, 0.32, 0.6317], ["Pr", 0.4427, 0.3346, 0.9261], ["O", 0.656, 0.9059, 0.659], ["O", 0.2272, 0.8093, 0.8126], ["Pr", 0.5017, 0.5302, 0.8247], ["O", 0.4256, 0.1019, 0.9105], ["Mg", 0.0418, 0.6302, 0.8113], ["Mg", 0.8635, 0.0192, 0.6577], ["O", 0.191, 0.0163, 0.8513], ["O", 0.8049, 0.2111, 0.8188], ["Pr", 0.263, 0.4639, 0.8794], ["Mg", 0.6578, 0.0547, 0.7567], ["O", 0.2517, 0.343, 0.9186], ["Mg", 0.4168, 0.9688, 0.8119], ["O", 0.8194, 0.1865, 0.9588], ["O", 0.3398, 0.1715, 0.6291], ["Mg", 0.1824, 0.176, 0.6477], ["O", 0.8274, 0.8946, 0.8485], ["O", 0.0231, 0.0521, 0.9625], ["O", 0.1372, 0.7218, 0.7411], ["O", 0.8273, 0.4247, 0.7129], ["Mg", 0.0188, 0.5777, 0.7136], ["O", 0.0958, 0.4349, 0.9697], ["O", 0.1759, 0.841, 0.9591], ["Mg", 0.6529, 0.083, 0.6479], ["O", 0.1609, 0.8314, 0.6318], ["O", 0.8328, 0.1373, 0.8938], ["Pr", 0.2357, 0.6856, 0.6593], ["O", 0.8321, 0.6924, 0.6344], ["O", 0.639, 0.5577, 0.9097], ["O", 0.9407, 0.1912, 0.6861], ["Mg", 0.661, 0.6379, 0.9469], ["O", 0.5137, 0.9184, 0.7838], ["Mg", 0.4664, 0.8109, 0.8756], ["O", 0.8376, 0.6619, 0.9613], ["O", 0.3923, 0.3425, 0.8607], ["Pr", 0.1803, 0.7924, 0.8653], ["O", 0.4398, 0.2142, 0.7224], ["Pr", 0.9222, 0.0412, 0.7248], ["Pr", 0.2609, 0.9694, 0.7149], ["Mg", 0.024, 0.0363, 0.8621], ["O", 0.0891, 0.2527, 0.8539], ["O", 0.5083, 0.4799, 0.9639], ["O", 0.633, 0.3975, 0.6295], ["Pr", 0.9122, 0.3168, 0.8619], ["Pr", 0.324, 0.2289, 0.7677], ["O", 0.004, 0.4937, 0.6333], ["Mg", 0.7896, 0.2285, 0.7028], ["O", 0.508, 0.9896, 0.9598], ["O", 0.6893, 0.2393, 0.759], ["O", 0.0083, 0.0106, 0.632], ["Mg", 0.1417, 0.9473, 0.8069], ["O", 0.0873, 0.5065, 0.7902], ["O", 0.384, 0.6567, 0.6289], ["O", 0.4252, 0.683, 0.6915], ["O", 0.3461, 0.6849, 0.9591], ["Mg", 0.5209, 0.8249, 0.9441], ["O", 0.4591, 0.1696, 0.8108], ["Mg", 0.0061, 0.8504, 0.6537], ["Pr", 0.2624, 0.4451, 0.7096], ["Pr", 0.8223, 0.4933, 0.6614], ["O", 0.0175, 0.716, 0.9027], ["O", 0.4544, 0.9532, 0.8523], ["O", 0.1096, 0.1056, 0.8039], ["Pr", 0.7119, 0.9596, 0.8124], ["O", 0.8313, 0.058, 0.7715], ["Mg", 0.5393, 0.8892, 0.6924], ["O", 0.6719, 0.5649, 0.6927], ["Mg", 0.3502, 0.0071, 0.9465], ["O", 0.8678, 0.7951, 0.7398], ["Mg", 0.8559, 0.7308, 0.7015], ["O", 0.3629, 0.1713, 0.9627], ["O", 0.6632, 0.7322, 0.7971], ["Mg", 0.0058, 0.3278, 0.6531], ["O", 0.1979, 0.9843, 0.7632], ["Pr", 0.7965, 0.5509, 0.8802], ["O", 0.0096, 0.7098, 0.685], ["O", 0.2865, 0.7024, 0.8948], ["Mg", 0.2351, 0.229, 0.8333], ["Mg", 0.6441, 0.3482, 0.7337], ["O", 0.3748, 0.4112, 0.6733], ["O", 0.4812, 0.0064, 0.6284], ["Mg", 0.7778, 0.9392, 0.8888], ["Pr", 0.4557, 0.1661, 0.8633], ["O", 0.3748, 0.9107, 0.6824], ["Pr", 0.9918, 0.8593, 0.9368], ["O", 0.598, 0.8954, 0.9063], ["O", 0.971, 0.7564, 0.7997], ["Pr", 0.5597, 0.6502, 0.6597], ["O", 0.9987, 0.5683, 0.8502], ["O", 0.106, 0.4969, 0.6888], ["O", 0.697, 0.3087, 0.8826], ["O", 0.672, 0.8092, 0.9607], ["Pr", 0.2867, 0.6932, 0.7715], ["Pr", 0.625, 0.6445, 0.7515], ["Pr", 0.0424, 0.2691, 0.7893], ["Pr", 0.4777, 0.28, 0.6722], ["O", 0.2308, 0.0699, 0.6762], ["O", 0.5916, 0.4353, 0.7667], ["Pr", 0.6594, 0.1315, 0.9207], ["Mg", 0.8165, 0.7416, 0.8203], ["O", 0.9062, 0.9061, 0.6843], ["Pr", 0.6895, 0.3313, 0.7999], ["O", 0.719, 0.5432, 0.8339]]}, "definitions": "The barrier for holes is the channel's valence edge less the insulator's, and that for electrons is the insulator's conduction edge less the channel's. By our own rule, the glass's valence edge passes over one filled level for every 20 anions, which in oxides usually puts it 0.2 to 0.7 eV under the highest, and with nitrogen can put it further. Its conduction edge passes over up to as many empty levels that are spread over fewer than ten atoms.", "run_times": ["r²SCAN and HSE06 on the channel's crystal in our DFT code (4 atoms): 11 s on 16 vCPUs (Intel Xeon).", "melt, quench and vibrations of the glass with PET-MAD, 6 runs (108 atoms): 841 to 1,004 s each on 4 vCPUs (Intel Xeon).", "r²SCAN relaxation of the glass in our DFT code, 6 runs (108 atoms): 137 to 1,464 s each on 16 vCPUs (AMD EPYC, Intel Xeon).", "levels of the glass in our DFT code, once with HSE06 and twice with dielectric-dependent PBE0, 6 runs (108 atoms): 282 to 1,010 s each on 16 vCPUs (AMD EPYC, Intel Xeon).", "melt and quench of the insulator on the channel with PET-MAD, 10 runs (285 atoms): 1,352 to 2,229 s each on 16 vCPUs (AMD EPYC).", "r²SCAN relaxation of the stack in our DFT code, 10 runs (375 atoms): 516 to 1,928 s each on 16 vCPUs (AMD EPYC, Intel Xeon)."]}